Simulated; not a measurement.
{"formula": "Ca3Au2", "space_group": "R-3", "property": "electric field gradients and quadrupole couplings", "method": {"name": "r²SCAN", "program": "dft", "known_error": "These runs use's own PAW data, which differ from the ground state's."}, "notes": ["The gradients are for atoms at rest. Vzz is the tensor's principal value of largest size. A coupling is the size of eQVzz/h, for the isotope's tabulated quadrupole moment Q (Stone, IAEA, INDC(NDS)-0833, 2021). A site's number counts its element's sites in the structure's order.", "Spin–orbit coupling is left out, which can move the gradients at and beside Au. In our tests it moved some heavy elements' by next to nothing, and Bi's in Bi₂Se₃ by over half."], "caution": "Some of these results are doubtful; see the notes after them.", "structure": {"cell": {"a": 9.066, "c": 17.496}, "sites": [["Ca", "3a", 0, 0, 0], ["Ca", "6c", 0, 0, 0.2007], ["Ca", "18f", 0.0073, 0.2579, 0.5935], ["Au", "18f", 0.0211, 0.6147, 0.5678]], "relaxed_in": "r²SCAN", "starting_structure": "a calculated one from the Open Quantum Materials Database"}, "values": {"sites": {"Ca1": {"Vzz_1e21_V_per_m2": 0.39, "asymmetry": 0.0, "isotope": "43Ca", "quadrupole_coupling_size_MHz": 0.386, "highest_NQR_line_MHz": 0.083}, "Ca2": {"Vzz_1e21_V_per_m2": 1.43, "asymmetry": 0.0, "isotope": "43Ca", "quadrupole_coupling_size_MHz": 1.41, "highest_NQR_line_MHz": 0.303}, "Ca3": {"Vzz_1e21_V_per_m2": 1.32, "asymmetry": 0.76, "isotope": "43Ca", "quadrupole_coupling_size_MHz": 1.3, "highest_NQR_line_MHz": 0.262}, "Au": {"Vzz_1e21_V_per_m2": -11.4, "asymmetry": 0.69, "Vzz_axis": "at 82° to its shortest bond (to Ca)", "isotope": "197Au", "quadrupole_coupling_size_MHz": 151, "highest_NQR_line_MHz": 81.1}}}, "ground_state": {"method": "r²SCAN", "program": "dft", "energy_above_hull_meV_per_atom": 0, "magnetic_order": "none"}, "notes_on_the_results": {"notes": ["By Löwdin's projections in the DFT code, Au's d orbitals hold 9.70 electrons, and dxy + dx²−y² − (dxz + dyz)/2 − dz² is 0.00, with z along the axis of Vzz. These counts move charge from anions to cations, so they compare only between sites with like neighbours, and to about 0.03 electron. A positive imbalance makes Vzz more positive, but uneven p orbitals, which aren't counted, often outweigh it.", "The gradient at Au is less sure than the known error says. Those of linear gold(I) were 11 to 38% too small, and those of square-planar gold(III) up to 1.9 mm/s off, most of all where the measured one is near zero.", "At Ca1, Ca2 and Ca3, a coarser mesh of k-points may change the gradient by up to a quarter, or by 0.04 × 10²¹ V/m² where it is small."]}, "run_times": {"this_property": ["r²SCAN single point with electric field gradients (15 atoms, 484 k-points): 2.4 min on 4 vCPUs (Intel Xeon).", "r²SCAN single point with electric field gradients on a coarser k-mesh as a check (15 atoms, 324 k-points): 3.8 min on 4 vCPUs (Intel Xeon).", "r²SCAN single point (15 atoms, 324 k-points): 26 s on 16 vCPUs (AMD EPYC).", "Together these used 32 vCPU-minutes."]}}